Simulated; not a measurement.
{"formula": "AlTaO4", "space_group": "I4_1md", "property": "point defect", "of": {"defect": "O vacancy", "site": ["O", "8b", 0, 0.1997, 0.2486]}, "method": {"name": "DD-RSH-CAM supercell at one k-point, with the atoms held where r²SCAN left them after a search in PBEsol, and corrected for its size", "program": "VASP 6.6.1, with our DFT code for the band gap and the permittivities, and pydefect 0.10.1 for the correction", "known_error": "Seven anion vacancies' levels were 0.2 eV from measured ones on average."}, "notes": ["The remaining notes are on the crystal's structure and ground state.", "In a wide-gap oxide of Ti, V, Nb, Ta, Mo or W, the gap in r²SCAN is typically 0 to 15% below the measured edge of absorption, by our tests."], "caution": "Some of these results are doubtful; see the notes after them.", "values": {"host_band_gap_eV": 5.56, "stable_charges": [2, 1, 0], "further_charges_may_be_stable": true, "transition_levels": [{"charges": "+2/+1", "above_valence_band_eV": 4.19, "below_conduction_band_eV": 1.36}, {"charges": "+1/0", "above_valence_band_eV": 4.97, "below_conduction_band_eV": 0.58}]}, "structure": {"cell": {"a": 6.468, "c": 5.914}, "sites": [["Al", "4a", 0, 0, 0], ["Ta", "4a", 0, 0, 0.4895], ["O", "8b", 0, 0.1941, 0.7623], ["O", "8b", 0, 0.1997, 0.2486]], "relaxed_in": "r²SCAN", "starting_structure": "a calculated one from the Alexandria database"}, "ground_state": {"method": "r²SCAN", "program": "our DFT code", "energy_above_hull_meV_per_atom": 42, "magnetic_order": "none"}, "notes_on_the_results": {"notes": ["Charges from +2 to 0 were calculated, in a supercell of 96 atoms whose images lie 10.9 Å apart. There, at one mean-value k-point, away from Γ, VASP relaxed seven defect structures with PBEsol, and then, with r²SCAN, the best at each charge that the defect held. A relaxation stops, often at its first step in the second functional, once it is predicted to gain under 4 meV more in the first or 8 meV in the second, and that gain is counted. One that runs out of steps may have up to 50 meV left. The size correction (after Kumagai and Oba) uses a static permittivity of 18 to 35 by axis. Of two sites it is on the one that is lowest at a charge of +2, by 0.27 eV in PBEsol. Its other charges were started only there, and on another site its levels may differ.", "VASP then ran DD-RSH-CAM on three of the defect's structures and on the perfect cell, with the atoms held. Those are the states that were stable in r²SCAN or might become so, and the hybrid hasn't tested any other charge. The valence-band top is the perfect cell's highest level, moved by r²SCAN's step from its k-point to the true top, and the gap of 5.6 eV is DD-RSH-CAM's by our DFT code. These values leave out spin–orbit coupling, which narrows the ground state's gap by 0.03 eV. DD-RSH-CAM's share of exact exchange falls from 100% at short range to 23% at long range, which is the inverse of the crystal's electronic permittivity, and is half way between at 0.3 Å. Where a band edge is made of d levels whose shell isn't full, DD-RSH-CAM's gap can be far too wide: by 1 to 3 eV in the monoxides from MnO to NiO (Liu et al., 2020, J. Phys.: Condens. Matter 32, 015502). In our tests it is 0.7 eV too wide in TiO₂, whose shell is empty, and in LiCoO₂, whose cobalt has no moment, it is 6.5 eV where HSE06 gives 4.2.", "As the Fermi level rises through the gap, the defect's charge goes from +2 to +1, then 0. (+2/+1) lies 4.19 eV above the valence-band top and 1.36 eV below the conduction-band bottom. (+1/0) lies 4.97 eV above the valence-band top and 0.58 eV below the conduction-band bottom. No negative state was found to be stable in the gap.", "Counting from the valence-band top, the study from r²SCAN's energies, in HSE06's gap of 4.3 eV, has (+2/+1) at 3.36 eV; (+1/0) at 3.94 eV. That puts (+2/+1) 0.91 eV and (+1/0) 0.33 eV below HSE06's conduction-band bottom.", "At a charge of +2, its nearest Ta (at first 1.92 Å away) moves about 0.4 Å outwards, and its 2 nearest Al (at first 1.95 Å away) move about 0.25 Å outwards. At a charge of +1, with one unpaired electron and 75% of the atoms' spin on one Ta, its nearest Ta (at first 1.92 Å away) moves about 0.25 Å outwards, and its 2 nearest Al (at first 1.95 Å away) move about 0.2 Å outwards. At a charge of 0, its nearest Ta (at first 1.92 Å away) moves about 0.2 Å inwards, and its 2 nearest Al (at first 1.95 Å away) move about 0.05 Å outwards.", "At a charge of +1, DD-RSH-CAM leaves a force of 1.1 eV/Å, net of any in the perfect cell, on an atom, so that state might gain up to some tenths of an eV by relaxing.", "No run was made at a negative charge, since the search stops where PBEsol shows no level of the defect's own for more electrons, so such a state isn't ruled out.", "The remaining notes are on the crystal's structure and ground state.", "The crystal lies 42 meV per atom above another structure of this formula, a measured one (COD 9004254) in space group Pbcn."]}, "run_times": {"this_property": ["Our DFT code, r²SCAN DFPT permittivity and Born charges with their ground state (12 atoms, 72 k-points, further k-points of its own for the field's response): 44 s on 4 vCPUs (Intel Xeon).", "Our DFT code, RPA@r²SCAN dielectric matrix at one q-point with its ground state (12 atoms, 4 k-points, 1,110 empty bands, 150 eV screening cutoff): 38 s on 16 vCPUs (Intel Xeon).", "Our DFT code, DD-RSH-CAM single point (12 atoms, 45 k-points): 11 s on 16 vCPUs (Intel Xeon).", "Our DFT code, r²SCAN single point (12 atoms, 72 k-points): 15 s on 4 vCPUs (Intel Xeon).", "Our DFT code, HSE06 single point (12 atoms, 45 k-points): 11 s on 16 vCPUs (AMD EPYC).", "Our DFT code, r²SCAN single point with band energies (12 atoms, 192 k-points, bands at 4 k-points): 7 s on 4 vCPUs (Intel Xeon).", "Our DFT code, r²SCAN DFPT Γ-point phonons, permittivity and Born charges with their ground state (12 atoms, 72 k-points, further k-points of its own for the field's response): 22 s on 16 vCPUs (AMD EPYC).", "pydefect, finite-size charge corrections, 9 runs: 2 to 3 s each on 4 vCPUs (AMD EPYC), summing to 21 s.", "Its runs, timed or not, include those on the perfect crystal, and the semilocal search for the defect's structures."]}}